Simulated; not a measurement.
{"formula": "La2CoS", "space_group": "Cmcm", "property": "plasma frequency and Fermi velocity", "method": {"name": "r²SCAN+rVV10", "program": "The DFT code and BoltzTraP2 26.3.1", "known_error": "In our tests on 28 metals, its plasma frequencies missed the measured ones by 13% in the median and were mostly too high, most of all in the magnets Fe and FeSn, at 1.7 and 2.6 times the measured."}, "notes": ["The sums over the Fermi surface are at 300 K, without spin–orbit coupling. The plasma frequency is Drude's, unscreened. All electrons are taken to have one mean free path λ, which isn't calculated. Correlations that make electrons heavier are left out.", "These are the figures of the magnetic order that is given, and can change much with that order.", "The remaining notes are on the crystal's structure and ground state.", "r²SCAN+rVV10 can give a metal moments that are too large, or that the real one lacks, and can choose the wrong order."], "caution": "Some of these results are doubtful; see the notes after them.", "structure": {"cell": {"a": 4.146, "b": 24.284, "c": 4.063}, "sites": [["La", "4c", 0, 0.0667, 0.25], ["La", "4c", 0, 0.3099, 0.25], ["Co", "4c", 0, 0.4786, 0.25], ["S", "4c", 0, 0.1899, 0.25]], "relaxed_in": "r²SCAN+rVV10", "starting_structure": "a calculated one from the Alexandria database"}, "values": {"plasma_frequency_eV": 2.72, "rms_fermi_velocity_1e5_m_per_s": 4.26, "resistivity_times_mean_free_path_1e-16_ohm_m2": 31.6, "lowest_plasma_frequency_eV": 0.46, "highest_plasma_frequency_eV": 3.45, "resistivity_times_mean_free_path_along_best_axis_1e-16_ohm_m2": 20.0, "resistivity_times_mean_free_path_along_worst_axis_1e-16_ohm_m2": 655}, "ground_state": {"method": "r²SCAN+rVV10", "program": "dft", "energy_above_hull_meV_per_atom": 80, "magnetic_order": "antiferromagnetic"}, "notes_on_the_results": {"notes": ["The plasma frequency is 3.45 eV along c, 3.18 along a and 0.46 along b, with a root mean square of 2.72. On their own k-mesh, these sums have 0.40 states per eV and atom at the Fermi level.", "The resistivity times λ is 20.0 × 10⁻¹⁶ Ω m² along c, 23.0 along a and 655 along b, with a harmonic mean of 31.6.", "These figures aren't quite converged: between the two densest k-meshes that were used, the lowest, the middle and the highest plasma frequency differ by 0.08, 0.04 and 0.10 eV, and their root mean square by 2%.", "A check of the slopes at some points suggests that the interpolation makes the plasma frequency about 5% too low."]}, "run_times": {"this_property": ["r²SCAN+rVV10 single point with band energies, 64 runs (16 atoms, 216 k-points, spin-polarised): from 63 s (bands at 56 k-points) to 4.8 min (bands at 530 k-points) on 16 vCPUs, summing to 2.9 h.", "BoltzTraP2, band interpolation and Boltzmann transport, 5 runs (16 atoms, 18 bands): from 4 s (56 irreducible k-points) to 49 s (2,900 irreducible k-points) on 4 vCPUs, summing to 73 s.", "BoltzTraP2, band interpolation and Boltzmann transport, 2 runs (16 atoms, 18 bands): 2.7 min (7,756 irreducible k-points) and 18 min (16,952 irreducible k-points) on 32 vCPUs (Intel Xeon).", "Together these used 57 vCPU-hours."]}}